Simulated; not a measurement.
{"material": "Pm-3m RuAl(100) on I4/mmm Pt₂Si(100)", "family": "joints between two conductors", "design": {"substrate": "Pt2Si", "film": "RuAl", "fit": 1}, "method": "One abrupt interface between two stoichiometric slabs in vacuum, at 0 K, with the film strained to the substrate. Indices are on the axes of each space group's standard setting. Each crystal was relaxed beforehand in r²SCAN+rVV10 in VASP. The learned potential PET-MAD ranked its faces and endings, and with D3 chose the arrangement, and but for magnetic metals and some other magnets set the film's thinning and inner displacements and each slab's far face, which DFT holds as they are. r²SCAN+rVV10 in our DFT code (PAW, 480 eV, dipole correction) relaxed up to 6 Å on each side of the interface, and the same atoms of each slab alone, for up to three pairs of endings. The values are those of the pair with the highest work of separation less the cost of its two cuts, which is the potential's less what the bare slabs gain in DFT.", "check_against_measurements": {"summary": "The works were compared with published values for 30 pairs. The 6 pairs of solid elements, whose values rest on estimated surface energies, were 0.27 J/m² off (root mean square), but the 24 of a metal on a carbide, nitride or boride, mostly measured as liquid drops and then raised by 28% (the median by which the solid metals' calculated surface energies exceed their liquids' measured surface tensions), were 1.3 J/m² too high on average, and their differences hardly beat predicting none (1.15 against 1.26 J/m²). The work functions of 41 faces, nearly all of elements, were 0.31 eV off, and 0.11 eV too low on average. Works between other compounds, and the distance, are unchecked. About a fifth of the library was added after this comparison: most of its magnets, ordered alloys and semimetals, every crystal of over 24 atoms, and those with Pr, Nd or a noble gas.", "properties": {"work of separation": {"bar": "missed, with an error in a change of 1.18 J/m², against a bar of 0.45 and 1.44 for predicting no change", "least_change_taken_as_resolved": "1.45 J/m²"}, "contact potential": {"bar": "missed, with an error in a change of 0.41 eV, against a bar of 0.30 and 0.82 for predicting no change", "least_change_taken_as_resolved": "0.45 eV"}}}, "warnings": ["Nothing tests how far the two crystals would react in time, or whether this interface could be grown. Other faces, endings or oxygen contents can give very different values."], "substrate": {"formula": "Pt2Si", "space_group": "I4/mmm", "lattice_lengths_A": [3.938, 3.938, 5.954], "face": "(100)", "cells_in_the_ending": 1, "outer_planes_before_relaxing": "Pt₂Si, Pt₂Si at 2.0 Å", "on_the_relaxed_bare_face": "each element's outermost atom lies at a depth of 0.0 Å for Si and 0.1 Å for Pt", "bare_work_function_eV": 5.33}, "film": {"formula": "RuAl", "space_group": "Pm-3m", "lattice_lengths_A": [2.979, 2.979, 2.979], "face": "(100)", "cells_in_the_ending": 1, "outer_planes_before_relaxing": "Ru, Al at 1.5 Å, Ru at 3.0 Å", "on_the_relaxed_bare_face": "each element's outermost atom lies at a depth of 0.0 Å for Ru and 1.5 Å for Al", "note": "The lattice lengths are the unstrained crystal's, and the bare levels the strained film's.", "bare_work_function_eV": 4.61}, "fit": "8 cells of RuAl(100) on 3 of Pt₂Si(100), with [010] along [001], in 70.3 Å² and 118 atoms; the film is strained by −0.1% and −0.9% in the plane and +0.6% along its normal", "values": {"work_of_separation_J_per_m2": 4.15, "shortest_distance_across_A": 2.29, "contact_potential_eV": -0.73}, "standard_errors": {}, "definitions": {"work_of_separation_J_per_m2": "The energy to part the interface into two relaxed slabs, with the film still strained.", "shortest_distance_across_A": "The shortest distance between an atom of the substrate and one of the film.", "contact_potential_eV": "The film's work function less the substrate's, on the bare faces that join."}, "search": ["the learned potential PET-MAD, with D3's dispersion, relaxed 32 placings of 2 pairs of endings, and has a work of separation of 4.29 J/m² for this one", "Pt₂Si ends, before relaxing and in one cell of its face, in Pt₂Si, Pt₂Si at 2.0 Å", "RuAl ends, before relaxing and in one cell of its face, in Ru, Al at 1.5 Å, Ru at 3.0 Å"], "other_endings": ["in the same DFT with RuAl ending in Al, Ru at 1.5 Å, Al at 3.0 Å, which ranks 1.26 J/m² behind: contact potential −2.15 eV and work of separation 2.97 J/m², with a bare work function of 3.19 eV for RuAl and Al–Pt nearest across (its joined cell's furthest atom, of Pt, moved 2.97 Å; less sure, for a rearranged joined cell)"], "bonding": "shortest distance across 2.29 Å (Ru–Si, the film's atom first); contacts within 1.17 times their covalent radii and 0.7 Å of both atoms' shortest: Ru–Si 5.7 per nm² at 2.29–2.48 Å, Ru–Pt 24.2 per nm² at 2.58–2.99 Å", "structure": {"cell_A": [[0.0, 5.954, 0.0], [-11.814, 0.0, 0.0], [0.0, 0.0, 35.84]], "symbols": "Pt Pt Si Pt Pt Si Pt Pt Si Pt Pt Si Pt Pt Si Pt Pt Si Pt Pt Si Pt Pt Si Pt Pt Si Pt Pt Si Pt Pt Si Pt Pt Si Pt Pt Si Pt Pt Si Pt Pt Si Pt Pt Si Pt Pt Si Pt Pt Si Al Ru Al Ru Al Ru Al Ru Al Ru Al Ru Al Ru Al Ru Al Ru Al Ru Al Ru Al Ru Al Ru Al Ru Al Ru Al Ru Al Ru Al Ru Al Ru Al Ru Al Ru Al Ru Al Ru Al Ru Al Ru Al Ru Al Ru Al Ru Al Ru Al Ru Al Ru Al Ru", "substrate_atoms": 54, "positions_from_the_learned_potential_A": [[-7.88, 1.57, 6.96], [-7.88, 4.38, 6.97], [-5.91, 2.98, 6.89], [-5.91, 4.48, 8.9], [-5.91, 1.47, 8.9], [-7.88, 0.0, 8.78], [-7.88, 1.48, 10.84], [-7.88, 4.47, 10.84], [-5.91, 2.98, 10.83], [-5.88, 4.47, 12.82], [-5.89, 1.47, 12.81], [-7.88, 5.95, 12.79], [-7.9, 1.47, 14.72], [-7.9, 4.45, 14.71], [-5.89, 2.96, 14.74], [-6.07, 4.29, 16.74], [-6.04, 1.58, 16.73], [-7.82, 5.93, 16.65], [-3.94, 1.57, 6.96], [-3.94, 4.38, 6.97], [-1.97, 2.98, 6.89], [-1.97, 4.48, 8.9], [-1.97, 1.47, 8.9], [-3.94, 0.0, 8.78], [-3.94, 1.48, 10.84], [-3.94, 4.47, 10.84], [-1.97, 2.98, 10.83], [-1.99, 4.46, 12.82], [-1.99, 1.5, 12.81], [-3.92, 5.95, 12.85], [-3.92, 1.45, 14.86], [-3.92, 4.49, 14.89], [-1.99, 3.0, 14.83], [-1.73, 4.35, 16.83], [-1.81, 1.59, 16.78], [-4.04, 0.01, 16.92], [-0.0, 1.57, 6.96], [-0.0, 4.38, 6.97], [-9.85, 2.98, 6.89], [-9.85, 4.48, 8.9], [-9.85, 1.47, 8.9], [-11.81, 0.0, 8.78], [-11.81, 1.48, 10.84], [-0.0, 4.47, 10.84], [-9.84, 2.98, 10.83], [-9.85, 4.46, 12.77], [-9.84, 1.49, 12.77], [-0.01, 0.0, 12.79], [-11.8, 1.54, 14.68], [-11.79, 4.44, 14.69], [-9.83, 2.97, 14.8], [-9.87, 4.42, 16.76], [-9.88, 1.55, 16.78], [-11.8, 0.06, 16.52], [-7.05, 1.38, 28.95], [-8.53, 5.85, 27.67], [-7.05, 1.38, 26.12], [-8.53, 5.85, 24.66], [-7.08, 1.4, 23.19], [-8.55, 5.86, 21.66], [-7.05, 1.4, 20.2], [-8.63, 5.85, 18.76], [-4.1, 1.38, 28.95], [-5.58, 5.85, 27.67], [-4.1, 1.38, 26.12], [-5.58, 5.85, 24.66], [-4.1, 1.39, 23.2], [-5.63, 5.86, 21.76], [-4.1, 1.29, 20.39], [-5.56, 5.88, 18.81], [-1.15, 1.38, 28.95], [-2.62, 5.85, 27.67], [-1.15, 1.38, 26.12], [-2.62, 5.85, 24.66], [-1.11, 1.4, 23.18], [-2.57, 5.86, 21.75], [-1.12, 1.41, 20.14], [-2.65, 5.89, 18.79], [-10.01, 1.38, 28.95], [-11.48, 5.85, 27.67], [-10.01, 1.38, 26.12], [-11.48, 5.85, 24.66], [-10.02, 1.39, 23.16], [-11.47, 5.84, 21.63], [-10.05, 1.45, 20.06], [-11.5, 5.57, 18.71], [-7.05, 4.36, 28.95], [-8.53, 2.87, 27.67], [-7.05, 4.36, 26.12], [-8.53, 2.87, 24.66], [-7.09, 4.35, 23.18], [-8.52, 2.85, 21.65], [-7.05, 4.37, 20.21], [-8.27, 2.88, 18.52], [-4.1, 4.36, 28.95], [-5.58, 2.87, 27.67], [-4.1, 4.36, 26.12], [-5.58, 2.87, 24.66], [-4.09, 4.36, 23.2], [-5.58, 2.88, 21.7], [-4.09, 4.49, 20.39], [-5.3, 2.92, 18.83], [-1.15, 4.36, 28.95], [-2.62, 2.87, 27.67], [-1.15, 4.36, 26.12], [-2.62, 2.87, 24.66], [-1.12, 4.34, 23.18], [-2.62, 2.86, 21.69], [-1.21, 4.3, 20.21], [-2.93, 2.89, 18.76], [-10.01, 4.36, 28.95], [-11.48, 2.87, 27.67], [-10.01, 4.36, 26.12], [-11.48, 2.87, 24.66], [-10.01, 4.35, 23.15], [-11.48, 2.86, 21.63], [-9.95, 4.23, 20.14], [-11.6, 2.88, 18.49]], "relaxed_positions_A": [[-7.88, 1.57, 6.96], [-7.88, 4.38, 6.97], [-5.91, 2.98, 6.89], [-5.91, 4.48, 8.9], [-5.91, 1.47, 8.9], [-7.88, 0.0, 8.78], [-7.88, 1.48, 10.84], [-7.88, 4.47, 10.84], [-5.91, 2.98, 10.83], [-5.88, 4.48, 12.81], [-5.89, 1.47, 12.81], [-7.88, 5.95, 12.8], [-7.9, 1.46, 14.76], [-7.89, 4.45, 14.74], [-5.88, 2.97, 14.7], [-6.01, 4.27, 16.75], [-5.98, 1.58, 16.73], [-7.76, 5.92, 16.72], [-3.94, 1.57, 6.96], [-3.94, 4.38, 6.97], [-1.97, 2.98, 6.89], [-1.97, 4.48, 8.9], [-1.97, 1.47, 8.9], [-3.94, 0.0, 8.78], [-3.94, 1.48, 10.84], [-3.94, 4.47, 10.84], [-1.97, 2.98, 10.83], [-1.98, 4.47, 12.81], [-1.98, 1.5, 12.81], [-3.93, 5.95, 12.85], [-3.91, 1.46, 14.85], [-3.91, 4.5, 14.89], [-1.99, 3.0, 14.78], [-1.76, 4.34, 16.84], [-1.84, 1.64, 16.8], [-4.01, 0.0, 16.9], [-0.0, 1.57, 6.96], [-0.0, 4.38, 6.97], [-9.85, 2.98, 6.89], [-9.85, 4.48, 8.9], [-9.85, 1.47, 8.9], [-11.81, 0.0, 8.78], [-11.81, 1.48, 10.84], [-0.0, 4.47, 10.84], [-9.84, 2.98, 10.83], [-9.84, 4.45, 12.8], [-9.83, 1.5, 12.8], [0.01, 0.0, 12.79], [-11.8, 1.55, 14.69], [-11.79, 4.44, 14.71], [-9.81, 2.96, 14.86], [-9.87, 4.51, 16.75], [-9.89, 1.44, 16.8], [-11.88, 0.07, 16.52], [-7.07, 1.38, 29.01], [-8.55, 5.85, 27.73], [-7.07, 1.38, 26.17], [-8.55, 5.85, 24.72], [-7.09, 1.4, 23.24], [-8.55, 5.86, 21.69], [-7.08, 1.43, 20.19], [-8.68, 5.84, 18.82], [-4.12, 1.38, 29.01], [-5.59, 5.85, 27.73], [-4.12, 1.38, 26.17], [-5.59, 5.85, 24.72], [-4.12, 1.38, 23.25], [-5.66, 5.86, 21.77], [-4.11, 1.28, 20.42], [-5.59, 5.89, 18.82], [-1.16, 1.38, 29.01], [-2.64, 5.85, 27.73], [-1.16, 1.38, 26.17], [-2.64, 5.85, 24.72], [-1.13, 1.39, 23.24], [-2.58, 5.87, 21.79], [-1.13, 1.42, 20.17], [-2.61, 5.9, 18.81], [-10.02, 1.38, 29.01], [-11.5, 5.85, 27.73], [-10.02, 1.38, 26.17], [-11.5, 5.85, 24.72], [-10.03, 1.38, 23.21], [-11.49, 5.85, 21.68], [-10.09, 1.45, 20.12], [-11.51, 5.56, 18.73], [-7.07, 4.36, 29.01], [-8.55, 2.87, 27.73], [-7.07, 4.36, 26.17], [-8.55, 2.87, 24.72], [-7.1, 4.35, 23.23], [-8.54, 2.85, 21.7], [-7.06, 4.35, 20.21], [-8.53, 2.92, 18.65], [-4.12, 4.36, 29.01], [-5.59, 2.87, 27.73], [-4.12, 4.36, 26.17], [-5.59, 2.87, 24.72], [-4.12, 4.37, 23.24], [-5.59, 2.88, 21.73], [-4.1, 4.51, 20.42], [-5.29, 2.9, 18.84], [-1.16, 4.36, 29.01], [-2.64, 2.87, 27.73], [-1.16, 4.36, 26.17], [-2.64, 2.87, 24.72], [-1.13, 4.35, 23.23], [-2.64, 2.86, 21.74], [-1.22, 4.3, 20.27], [-2.92, 2.9, 18.8], [-10.02, 4.36, 29.01], [-11.5, 2.87, 27.73], [-10.02, 4.36, 26.17], [-11.5, 2.87, 24.72], [-10.02, 4.36, 23.2], [-11.51, 2.85, 21.69], [-10.0, 4.25, 20.25], [-11.6, 2.93, 18.55]], "largest_force_eV_per_A": 0.051}, "run_times": ["structure search with the learned potential PET-MAD and D3 (118 atoms): 178 s on 16 vCPUs (AMD EPYC).", "r²SCAN+rVV10 relaxation of a slab in our DFT code, 5 runs (54 to 118 atoms): 75 to 529 s each on 16 vCPUs (Intel Xeon).", "r²SCAN+rVV10 single point of a slab in our DFT code, 5 runs (54 to 118 atoms): 70 to 484 s each on 16 vCPUs (AMD EPYC, Intel Xeon)."]}